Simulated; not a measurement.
{"material": "amorphous Al₀.₇Si₀.₃O₀.₃₇N₀.₈₆ on GaN", "family": "amorphous insulators on GaN and silicon carbide", "design": {"channel": "GaN", "host": "Al", "guest": "Si", "share": 0.3, "nitrogen": 0.7}, "what": "one periodic stack of amorphous Al₀.₇Si₀.₃O₀.₃₇N₀.₈₆ and GaN(0001), with two interfaces", "formula": "Al45Ga120H18N179O26Si19", "method": "Quenched from the melt with the learned potential PET-MAD, and partly relaxed in r²SCAN with the channel's inner planes held. The barriers use this stack's line-up, HSE06 edges for the channel, and dielectric-dependent PBE0 edges for the vibrating glass. The channel is two mirrored halves, whose backs are capped with hydrogen and face each other across a gap.", "check_against_measurements": {"summary": "Barriers for holes were compared with 18 photoemission values from three groups, mostly of simple oxides on GaN. A change of insulator within one group's values was 0.63 eV off, against 1.03 eV for predicting no change, but among the metal oxides alone it was hardly better than predicting no change. Barriers for electrons failed the same check (1.6 eV off, no better than no change), and oxynitrides, the interface's own dipole and the other properties are unchecked.", "properties": {"barrier for holes": {"bar": "missed, with an error in a change of 0.63 eV, where 0.5 was allowed and predicting no change gives 1.03", "least_change_taken_as_resolved": "0.65 eV"}}, "failed": {"barrier for electrons": "an error in a change of 1.63 eV, against a bar of 0.50 and 1.60 for predicting no change"}}, "known_limit": "Against 12 measured cases on GaN and SiC, ten of this method's conduction edges were within about 0.8 eV, as often high as low. MgO's was about 3 eV too low, and that of an oxide of Al and Ti 1.5 eV too high. So a change in the barrier for electrons between insulators was no better than predicting none.", "caveats": ["By our own rule, a cell is partly crystallised if its cations' strongest Bragg peak is over half a perfect crystal's. Glassy ones have 0.15 to 0.4 of it, and some lie between.", "The hybrid's gaps of these glasses can miss those of real films by about 2 eV either way. Silica's is 9.9 eV against a measured 8.9 (Afanas'ev and Stesmans, 2000), and MgO's barriers on GaN are 2.3 eV for holes and 0.1 for electrons, against a measured 1.2 and 2.8 (Supardan and colleagues, 2019)."], "quench_ps": 13.8, "partly_crystallised": false, "strongest_bragg_peak_of_the_cations": 0.287, "barriers_ev": {"electrons": 1.07, "holes": 0.585}, "r2scan_gap_at_one_k_point_ev": 1.902, "largest_force_left_ev_angstrom": 0.088, "structure_from_learned_potential": {"lattice_angstrom": [[9.567, 5.524, 0.0], [-9.567, 5.524, 0.0], [0.0, 0.0, 47.546]], "sites_fractional": [["Ga", 0.0041, 0.5087, 0.5878], ["Ga", 0.1654, 0.8329, 0.5903], ["Ga", 0.0025, 0.9983, 0.5899], ["Ga", 0.166, 0.3334, 0.5895], ["Ga", 0.3336, 0.6707, 0.5951], ["Ga", 0.3351, 0.1735, 0.5906], ["Ga", 0.501, 0.5016, 0.5949], ["Ga", 0.6676, 0.836, 0.593], ["Ga", 0.4997, 0.002, 0.5832], ["Ga", 0.6761, 0.3408, 0.589], ["Ga", 0.8358, 0.6697, 0.5906], ["Ga", 0.8374, 0.1671, 0.5905], ["N", 0.1738, 0.6712, 0.5764], ["N", 0.3333, 0.0039, 0.5768], ["N", 0.1679, 0.1676, 0.5757], ["N", 0.3368, 0.5059, 0.579], ["N", 0.4994, 0.8334, 0.5777], ["N", 0.5036, 0.3383, 0.5773], ["N", 0.6646, 0.668, 0.5787], ["N", 0.8333, 0.9985, 0.577], ["N", 0.6696, 0.1679, 0.5766], ["N", 0.8382, 0.506, 0.5747], ["N", 0.0013, 0.833, 0.5755], ["N", 0.9991, 0.3369, 0.5763], ["Ga", 0.1686, 0.6675, 0.5356], ["Ga", 0.3312, 0.0006, 0.5349], ["Ga", 0.1665, 0.1665, 0.5353], ["Ga", 0.3348, 0.5015, 0.5371], ["Ga", 0.4997, 0.8305, 0.5356], ["Ga", 0.5001, 0.3348, 0.5362], ["Ga", 0.6658, 0.6661, 0.5369], ["Ga", 0.8331, 0.999, 0.536], ["Ga", 0.6689, 0.1685, 0.5348], ["Ga", 0.8343, 0.5015, 0.5346], ["Ga", 0.9996, 0.8329, 0.5353], ["Ga", 0.0001, 0.3337, 0.5353], ["N", 0.0, 0.5, 0.522], ["N", 0.1667, 0.8333, 0.522], ["N", 0.0, 0.0, 0.522], ["N", 0.1667, 0.3333, 0.522], ["N", 0.3333, 0.6667, 0.522], ["N", 0.3333, 0.1667, 0.522], ["N", 0.5, 0.5, 0.522], ["N", 0.6667, 0.8333, 0.522], ["N", 0.5, 0.0, 0.522], ["N", 0.6667, 0.3333, 0.522], ["N", 0.8333, 0.6667, 0.522], ["N", 0.8333, 0.1667, 0.522], ["Ga", 0.0, 0.5, 0.4809], ["Ga", 0.1667, 0.8333, 0.4809], ["Ga", 0.0, 0.0, 0.4809], ["Ga", 0.1667, 0.3333, 0.4809], ["Ga", 0.3333, 0.6667, 0.4809], ["Ga", 0.3333, 0.1667, 0.4809], ["Ga", 0.5, 0.5, 0.4809], ["Ga", 0.6667, 0.8333, 0.4809], ["Ga", 0.5, 0.0, 0.4809], ["Ga", 0.6667, 0.3333, 0.4809], ["Ga", 0.8333, 0.6667, 0.4809], ["Ga", 0.8333, 0.1667, 0.4809], ["N", 0.1667, 0.6667, 0.4674], ["N", 0.3333, 1.0, 0.4674], ["N", 0.1667, 0.1667, 0.4674], ["N", 0.3333, 0.5, 0.4674], ["N", 0.5, 0.8333, 0.4674], ["N", 0.5, 0.3333, 0.4674], ["N", 0.6667, 0.6667, 0.4674], ["N", 0.8333, 1.0, 0.4674], ["N", 0.6667, 0.1667, 0.4674], ["N", 0.8333, 0.5, 0.4674], ["N", 0.0, 0.8333, 0.4674], ["N", 1.0, 0.3333, 0.4674], ["Ga", 0.1667, 0.6667, 0.4262], ["Ga", 0.3333, 1.0, 0.4262], ["Ga", 0.1667, 0.1667, 0.4262], ["Ga", 0.3333, 0.5, 0.4262], ["Ga", 0.5, 0.8333, 0.4262], ["Ga", 0.5, 0.3333, 0.4262], ["Ga", 0.6667, 0.6667, 0.4262], ["Ga", 0.8333, 1.0, 0.4262], ["Ga", 0.6667, 0.1667, 0.4262], ["Ga", 0.8333, 0.5, 0.4262], ["Ga", 0.0, 0.8333, 0.4262], ["Ga", 1.0, 0.3333, 0.4262], ["N", 0.0, 0.5, 0.4128], ["N", 0.1667, 0.8333, 0.4128], ["N", 0.0, 0.0, 0.4128], ["N", 0.1667, 0.3333, 0.4128], ["N", 0.3333, 0.6667, 0.4128], ["N", 0.3333, 0.1667, 0.4128], ["N", 0.5, 0.5, 0.4128], ["N", 0.6667, 0.8333, 0.4128], ["N", 0.5, 0.0, 0.4128], ["N", 0.6667, 0.3333, 0.4128], ["N", 0.8333, 0.6667, 0.4128], ["N", 0.8333, 0.1667, 0.4128], ["Ga", 0.0, 0.5, 0.3716], ["Ga", 0.1667, 0.8333, 0.3716], ["Ga", 0.0, 0.0, 0.3716], ["Ga", 0.1667, 0.3333, 0.3716], ["Ga", 0.3333, 0.6667, 0.3716], ["Ga", 0.3333, 0.1667, 0.3716], ["Ga", 0.5, 0.5, 0.3716], ["Ga", 0.6667, 0.8333, 0.3716], ["Ga", 0.5, 0.0, 0.3716], ["Ga", 0.6667, 0.3333, 0.3716], ["Ga", 0.8333, 0.6667, 0.3716], ["Ga", 0.8333, 0.1667, 0.3716], ["N", 0.1667, 0.6667, 0.3582], ["N", 0.3333, 1.0, 0.3582], ["N", 0.1667, 0.1667, 0.3582], ["N", 0.3333, 0.5, 0.3582], ["N", 0.5, 0.8333, 0.3582], ["N", 0.5, 0.3333, 0.3582], ["N", 0.6667, 0.6667, 0.3582], ["N", 0.8333, 1.0, 0.3582], ["N", 0.6667, 0.1667, 0.3582], ["N", 0.8333, 0.5, 0.3582], ["N", 0.0, 0.8333, 0.3582], ["N", 1.0, 0.3333, 0.3582], ["H", 0.3333, 1.0, 0.3367], ["H", 0.1667, 0.1667, 0.3367], ["H", 0.3333, 0.5, 0.3367], ["H", 0.5, 0.8333, 0.3367], ["H", 0.6667, 0.6667, 0.3367], ["H", 0.6667, 0.1667, 0.3367], ["H", 0.8333, 0.5, 0.3367], ["H", 0.0, 0.8333, 0.3367], ["H", 1.0, 0.3333, 0.3367], ["Ga", 0.0066, 0.499, 0.0017], ["Ga", 0.1707, 0.8284, 0.001], ["Ga", 0.0101, 0.9971, 0.001], ["Ga", 0.1762, 0.337, 0.0018], ["Ga", 0.3469, 0.6695, 0.9975], ["Ga", 0.3339, 0.1646, 0.0012], ["Ga", 0.5137, 0.4993, 0.9988], ["Ga", 0.6715, 0.834, 0.9977], ["Ga", 0.4997, 0.0012, 0.9974], ["Ga", 0.6694, 0.33, 0.9991], ["Ga", 0.8449, 0.6676, 0.999], ["Ga", 0.8405, 0.1653, 0.999], ["N", 0.1771, 0.6623, 0.0134], ["N", 0.3354, 0.9991, 0.0141], ["N", 0.1708, 0.1671, 0.0153], ["N", 0.3476, 0.505, 0.0127], ["N", 0.5071, 0.8372, 0.0126], ["N", 0.5045, 0.3305, 0.0135], ["N", 0.6767, 0.6698, 0.0123], ["N", 0.8389, 0.9987, 0.0125], ["N", 0.6722, 0.1653, 0.0115], ["N", 0.8364, 0.4953, 0.0134], ["N", 0.0047, 0.8301, 0.0147], ["N", 0.0031, 0.3316, 0.0137], ["Ga", 0.169, 0.6664, 0.0546], ["Ga", 0.334, 0.9999, 0.0546], ["Ga", 0.1671, 0.1665, 0.0554], ["Ga", 0.336, 0.5019, 0.0541], ["Ga", 0.5009, 0.834, 0.0537], ["Ga", 0.5005, 0.3332, 0.0546], ["Ga", 0.6682, 0.6677, 0.0538], ["Ga", 0.8335, 0.9994, 0.054], ["Ga", 0.667, 0.1662, 0.0537], ["Ga", 0.8332, 0.4993, 0.0545], ["Ga", 0.0002, 0.8327, 0.055], ["Ga", 0.9999, 0.3327, 0.0548], ["N", 0.0, 0.5, 0.0681], ["N", 0.1667, 0.8333, 0.0681], ["N", 0.0, 0.0, 0.0681], ["N", 0.1667, 0.3333, 0.0681], ["N", 0.3333, 0.6667, 0.0681], ["N", 0.3333, 0.1667, 0.0681], ["N", 0.5, 0.5, 0.0681], ["N", 0.6667, 0.8333, 0.0681], ["N", 0.5, 0.0, 0.0681], ["N", 0.6667, 0.3333, 0.0681], ["N", 0.8333, 0.6667, 0.0681], ["N", 0.8333, 0.1667, 0.0681], ["Ga", 0.0, 0.5, 0.1092], ["Ga", 0.1667, 0.8333, 0.1092], ["Ga", 0.0, 0.0, 0.1092], ["Ga", 0.1667, 0.3333, 0.1092], ["Ga", 0.3333, 0.6667, 0.1092], ["Ga", 0.3333, 0.1667, 0.1092], ["Ga", 0.5, 0.5, 0.1092], ["Ga", 0.6667, 0.8333, 0.1092], ["Ga", 0.5, 0.0, 0.1092], ["Ga", 0.6667, 0.3333, 0.1092], ["Ga", 0.8333, 0.6667, 0.1092], ["Ga", 0.8333, 0.1667, 0.1092], ["N", 0.1667, 0.6667, 0.1227], ["N", 0.3333, 1.0, 0.1227], ["N", 0.1667, 0.1667, 0.1227], ["N", 0.3333, 0.5, 0.1227], ["N", 0.5, 0.8333, 0.1227], ["N", 0.5, 0.3333, 0.1227], ["N", 0.6667, 0.6667, 0.1227], ["N", 0.8333, 1.0, 0.1227], ["N", 0.6667, 0.1667, 0.1227], ["N", 0.8333, 0.5, 0.1227], ["N", 0.0, 0.8333, 0.1227], ["N", 1.0, 0.3333, 0.1227], ["Ga", 0.1667, 0.6667, 0.1639], ["Ga", 0.3333, 1.0, 0.1639], ["Ga", 0.1667, 0.1667, 0.1639], ["Ga", 0.3333, 0.5, 0.1639], ["Ga", 0.5, 0.8333, 0.1639], ["Ga", 0.5, 0.3333, 0.1639], ["Ga", 0.6667, 0.6667, 0.1639], ["Ga", 0.8333, 1.0, 0.1639], ["Ga", 0.6667, 0.1667, 0.1639], ["Ga", 0.8333, 0.5, 0.1639], ["Ga", 0.0, 0.8333, 0.1639], ["Ga", 1.0, 0.3333, 0.1639], ["N", 0.0, 0.5, 0.1773], ["N", 0.1667, 0.8333, 0.1773], ["N", 0.0, 0.0, 0.1773], ["N", 0.1667, 0.3333, 0.1773], ["N", 0.3333, 0.6667, 0.1773], ["N", 0.3333, 0.1667, 0.1773], ["N", 0.5, 0.5, 0.1773], ["N", 0.6667, 0.8333, 0.1773], ["N", 0.5, 0.0, 0.1773], ["N", 0.6667, 0.3333, 0.1773], ["N", 0.8333, 0.6667, 0.1773], ["N", 0.8333, 0.1667, 0.1773], ["Ga", 0.0, 0.5, 0.2185], ["Ga", 0.1667, 0.8333, 0.2185], ["Ga", 0.0, 0.0, 0.2185], ["Ga", 0.1667, 0.3333, 0.2185], ["Ga", 0.3333, 0.6667, 0.2185], ["Ga", 0.3333, 0.1667, 0.2185], ["Ga", 0.5, 0.5, 0.2185], ["Ga", 0.6667, 0.8333, 0.2185], ["Ga", 0.5, 0.0, 0.2185], ["Ga", 0.6667, 0.3333, 0.2185], ["Ga", 0.8333, 0.6667, 0.2185], ["Ga", 0.8333, 0.1667, 0.2185], ["N", 0.1667, 0.6667, 0.232], ["N", 0.3333, 1.0, 0.232], ["N", 0.1667, 0.1667, 0.232], ["N", 0.3333, 0.5, 0.232], ["N", 0.5, 0.8333, 0.232], ["N", 0.5, 0.3333, 0.232], ["N", 0.6667, 0.6667, 0.232], ["N", 0.8333, 1.0, 0.232], ["N", 0.6667, 0.1667, 0.232], ["N", 0.8333, 0.5, 0.232], ["N", 0.0, 0.8333, 0.232], ["N", 1.0, 0.3333, 0.232], ["H", 0.3333, 1.0, 0.2534], ["H", 0.1667, 0.1667, 0.2534], ["H", 0.3333, 0.5, 0.2534], ["H", 0.5, 0.8333, 0.2534], ["H", 0.6667, 0.6667, 0.2534], ["H", 0.6667, 0.1667, 0.2534], ["H", 0.8333, 0.5, 0.2534], ["H", 0.0, 0.8333, 0.2534], ["H", 1.0, 0.3333, 0.2534], ["Al", 0.0288, 0.5892, 0.8404], ["Al", 0.3333, 0.7044, 0.8367], ["O", 0.0438, 0.157, 0.863], ["Al", 0.0578, 0.3838, 0.7482], ["Al", 0.8835, 0.1062, 0.7335], ["Si", 0.6776, 0.3643, 0.6943], ["Si", 0.6129, 0.0684, 0.7007], ["N", 0.6892, 0.985, 0.7208], ["N", 0.0388, 0.6621, 0.912], ["Si", 0.9986, 0.4976, 0.6935], ["O", 0.1263, 0.6746, 0.6812], ["N", 0.4903, 0.5584, 0.7477], ["N", 0.8475, 0.4955, 0.6779], ["N", 0.0466, 0.3632, 0.9083], ["Si", 0.8276, 0.1711, 0.7945], ["N", 0.5564, 0.5035, 0.9582], ["Al", 0.7865, 0.2769, 0.845], ["Al", 0.0747, 0.9754, 0.922], ["N", 0.1207, 0.1577, 0.9169], ["Al", 0.9403, 0.8238, 0.6513], ["O", 0.4155, 0.6256, 0.8125], ["N", 0.1779, 0.9701, 0.7335], ["N", 0.7015, 0.2405, 0.7102], ["N", 0.539, 0.4869, 0.8566], ["N", 0.1549, 0.2026, 0.6763], ["N", 0.6755, 0.8477, 0.9557], ["Al", 0.093, 0.0501, 0.7039], ["Al", 0.1943, 0.0061, 0.643], ["N", 0.2336, 0.9671, 0.911], ["N", 0.9084, 0.4574, 0.8647], ["Al", 0.4156, 0.6948, 0.891], ["Al", 0.1319, 0.8259, 0.7018], ["N", 0.8337, 0.02, 0.8037], ["N", 0.0782, 0.2472, 0.7277], ["N", 0.9401, 0.2822, 0.8206], ["O", 0.4062, 0.6908, 0.9582], ["O", 0.4528, 0.9928, 0.7175], ["N", 0.1661, 0.8333, 0.6303], ["O", 0.9194, 0.9733, 0.7199], ["N", 0.4927, 0.4792, 0.6375], ["Al", 0.2976, 0.9665, 0.8424], ["Al", 0.0105, 0.3599, 0.6406], ["N", 0.3101, 0.1514, 0.85], ["N", 0.3203, 0.696, 0.6361], ["Al", 0.3701, 0.0982, 0.7421], ["N", 0.8716, 0.2322, 0.7607], ["N", 0.8858, 0.7995, 0.7725], ["Si", 0.0312, 0.6577, 0.9487], ["Si", 0.4404, 0.6108, 0.7137], ["N", 0.104, 0.9296, 0.677], ["N", 0.0439, 0.3876, 0.6783], ["Si", 0.4387, 0.4367, 0.8884], ["O", 0.8719, 0.166, 0.9581], ["Al", 0.5273, 0.6402, 0.9428], ["Al", 0.1975, 0.804, 0.8898], ["O", 0.5006, 0.8461, 0.7742], ["N", 0.171, 0.3304, 0.9628], ["Si", 0.7315, 0.0188, 0.6485], ["Si", 0.6051, 0.2591, 0.7879], ["Si", 0.0323, 0.8306, 0.7523], ["O", 0.6489, 0.3401, 0.9582], ["Al", 0.4975, 0.3138, 0.841], ["O", 0.5361, 0.288, 0.6765], ["O", 0.8417, 0.6806, 0.8681], ["N", 0.143, 0.315, 0.6287], ["Si", 0.953, 0.7688, 0.8432], ["N", 0.701, 0.3633, 0.6279], ["N", 0.0255, 0.0161, 0.961], ["N", 0.7932, 0.7507, 0.6783], ["O", 0.5259, 0.8673, 0.9068], ["N", 0.3465, 0.8731, 0.8154], ["Si", 0.714, 0.5069, 0.9461], ["N", 0.2675, 0.362, 0.8748], ["Al", 0.1949, 0.7372, 0.7956], ["Al", 0.1376, 0.4078, 0.8077], ["Al", 0.5295, 0.3223, 0.6414], ["O", 0.9489, 0.8964, 0.828], ["O", 0.8482, 0.0233, 0.6714], ["Al", 0.7586, 0.8809, 0.6974], ["O", 0.7454, 0.0955, 0.8602], ["N", 0.4249, 0.0014, 0.8708], ["N", 0.7266, 0.4178, 0.7698], ["Al", 0.568, 0.9651, 0.8734], ["Al", 0.5035, 0.9885, 0.7939], ["N", 0.6731, 0.1657, 0.807], ["Al", 0.5228, 0.8752, 0.9451], ["Al", 0.0106, 0.1303, 0.6469], ["N", 0.3414, 0.1837, 0.6314], ["N", 0.0699, 0.7228, 0.7713], ["O", 0.9086, 0.6328, 0.8203], ["O", 0.395, 0.2772, 0.7431], ["Si", 0.1181, 0.2733, 0.8946], ["O", 0.9705, 0.7351, 0.7215], ["O", 0.697, 0.7286, 0.8135], ["N", 0.4738, 0.996, 0.9582], ["O", 0.0225, 0.5014, 0.9603], ["Si", 0.1438, 0.3298, 0.6955], ["Al", 0.3042, 0.9741, 0.9479], ["Al", 0.3667, 0.1193, 0.8888], ["O", 0.6468, 0.3121, 0.8553], ["N", 0.8398, 0.659, 0.6305], ["Al", 0.5114, 0.8872, 0.7381], ["Al", 0.4069, 0.631, 0.773], ["Al", 0.0524, 0.516, 0.8923], ["O", 0.9054, 0.8582, 0.9131], ["N", 0.9817, 0.4735, 0.7283], ["Al", 0.2949, 0.3212, 0.6465], ["N", 0.3056, 0.4513, 0.7064], ["Si", 0.1662, 0.6904, 0.6433], ["Al", 0.8759, 0.6183, 0.7829], ["Al", 0.5708, 0.4432, 0.7471], ["N", 0.5389, 0.7125, 0.6855], ["O", 0.2051, 0.2993, 0.8188], ["N", 0.8573, 0.1671, 0.6308], ["N", 0.5882, 0.0016, 0.6667], ["Al", 0.8553, 0.993, 0.9492], ["Al", 0.025, 0.3415, 0.9466], ["Si", 0.8418, 0.5109, 0.6402], ["N", 0.2437, 0.6634, 0.8768], ["N", 0.1149, 0.8038, 0.8531], ["N", 0.6491, 0.844, 0.6334], ["O", 0.509, 0.7726, 0.8565], ["Al", 0.5534, 0.6405, 0.8353], ["N", 0.7317, 0.5185, 0.9112], ["N", 0.2172, 0.4561, 0.7703], ["O", 0.3906, 0.71, 0.7312], ["N", 0.0202, 0.9883, 0.6292], ["O", 0.5198, 0.3174, 0.8054], ["N", 0.0098, 0.527, 0.6302], ["N", 0.868, 0.6336, 0.96], ["Al", 0.6286, 0.663, 0.6555], ["N", 0.4899, 0.1114, 0.7692], ["Al", 0.4853, 0.8016, 0.6567], ["Al", 0.2965, 0.3759, 0.7431], ["Al", 0.88, 0.6933, 0.9061], ["Si", 0.1666, 0.1841, 0.952], ["Si", 0.8347, 0.8643, 0.8009], ["Al", 0.4715, 0.3087, 0.9431], ["Al", 0.8177, 0.6334, 0.7009], ["Al", 0.8043, 0.3457, 0.7418], ["N", 0.4442, 0.2968, 0.9049], ["Si", 0.2141, 0.2383, 0.8487], ["N", 0.4678, 0.5813, 0.9071], ["N", 0.1582, 0.5855, 0.8175], ["N", 0.6775, 0.4825, 0.7167], ["N", 0.1604, 0.8078, 0.962], ["Al", 0.7385, 0.4778, 0.874], ["N", 0.3142, 0.1618, 0.9602], ["Al", 0.8978, 0.1111, 0.8398]]}, "structure_after_r2scan": {"lattice_angstrom": [[9.567, 5.524, 0.0], [-9.567, 5.524, 0.0], [0.0, 0.0, 47.546]], "sites_fractional": [["Ga", 0.0001, 0.5078, 0.5879], ["Ga", 0.1627, 0.8324, 0.5904], ["Ga", 0.9988, 0.9973, 0.5899], ["Ga", 0.1618, 0.3324, 0.5897], ["Ga", 0.3291, 0.6698, 0.595], ["Ga", 0.3306, 0.172, 0.5907], ["Ga", 0.4969, 0.5004, 0.5948], ["Ga", 0.663, 0.8349, 0.5929], ["Ga", 0.4969, 0.0011, 0.5833], ["Ga", 0.6722, 0.3399, 0.589], ["Ga", 0.8333, 0.6695, 0.5907], ["Ga", 0.8339, 0.166, 0.5904], ["N", 0.17, 0.6702, 0.5764], ["N", 0.3304, 0.0034, 0.5768], ["N", 0.1643, 0.1672, 0.5757], ["N", 0.3332, 0.5049, 0.5791], ["N", 0.4954, 0.8319, 0.5776], ["N", 0.4999, 0.3371, 0.5773], ["N", 0.6619, 0.6673, 0.5788], ["N", 0.8296, 0.9976, 0.577], ["N", 0.6669, 0.1676, 0.5766], ["N", 0.8349, 0.5055, 0.5748], ["N", 0.9988, 0.8325, 0.5756], ["N", 0.9956, 0.3363, 0.5763], ["Ga", 0.1682, 0.6674, 0.5357], ["Ga", 0.3309, 0.0006, 0.535], ["Ga", 0.1661, 0.1665, 0.5354], ["Ga", 0.3343, 0.5014, 0.5371], ["Ga", 0.4992, 0.8304, 0.5357], ["Ga", 0.4995, 0.3347, 0.5362], ["Ga", 0.6655, 0.6661, 0.537], ["Ga", 0.8328, 0.9989, 0.536], ["Ga", 0.6687, 0.1685, 0.5349], ["Ga", 0.834, 0.5016, 0.5347], ["Ga", 0.9993, 0.8328, 0.5354], ["Ga", 0.9998, 0.3338, 0.5354], ["N", 0.0, 0.5, 0.522], ["N", 0.1667, 0.8333, 0.522], ["N", 0.0, 0.0, 0.522], ["N", 0.1667, 0.3333, 0.522], ["N", 0.3333, 0.6667, 0.522], ["N", 0.3333, 0.1667, 0.522], ["N", 0.5, 0.5, 0.522], ["N", 0.6667, 0.8333, 0.522], ["N", 0.5, 0.0, 0.522], ["N", 0.6667, 0.3333, 0.522], ["N", 0.8333, 0.6667, 0.522], ["N", 0.8333, 0.1667, 0.522], ["Ga", 0.0, 0.5, 0.4809], ["Ga", 0.1667, 0.8333, 0.4809], ["Ga", 0.0, 0.0, 0.4809], ["Ga", 0.1667, 0.3333, 0.4809], ["Ga", 0.3333, 0.6667, 0.4809], ["Ga", 0.3333, 0.1667, 0.4809], ["Ga", 0.5, 0.5, 0.4809], ["Ga", 0.6667, 0.8333, 0.4809], ["Ga", 0.5, 0.0, 0.4809], ["Ga", 0.6667, 0.3333, 0.4809], ["Ga", 0.8333, 0.6667, 0.4809], ["Ga", 0.8333, 0.1667, 0.4809], ["N", 0.1667, 0.6667, 0.4674], ["N", 0.3333, 1.0, 0.4674], ["N", 0.1667, 0.1667, 0.4674], ["N", 0.3333, 0.5, 0.4674], ["N", 0.5, 0.8333, 0.4674], ["N", 0.5, 0.3333, 0.4674], ["N", 0.6667, 0.6667, 0.4674], ["N", 0.8333, 1.0, 0.4674], ["N", 0.6667, 0.1667, 0.4674], ["N", 0.8333, 0.5, 0.4674], ["N", 0.0, 0.8333, 0.4674], ["N", 1.0, 0.3333, 0.4674], ["Ga", 0.1667, 0.6667, 0.4262], ["Ga", 0.3333, 1.0, 0.4262], ["Ga", 0.1667, 0.1667, 0.4262], ["Ga", 0.3333, 0.5, 0.4262], ["Ga", 0.5, 0.8333, 0.4262], ["Ga", 0.5, 0.3333, 0.4262], ["Ga", 0.6667, 0.6667, 0.4262], ["Ga", 0.8333, 1.0, 0.4262], ["Ga", 0.6667, 0.1667, 0.4262], ["Ga", 0.8333, 0.5, 0.4262], ["Ga", 0.0, 0.8333, 0.4262], ["Ga", 1.0, 0.3333, 0.4262], ["N", 0.0, 0.5, 0.4128], ["N", 0.1667, 0.8333, 0.4128], ["N", 0.0, 0.0, 0.4128], ["N", 0.1667, 0.3333, 0.4128], ["N", 0.3333, 0.6667, 0.4128], ["N", 0.3333, 0.1667, 0.4128], ["N", 0.5, 0.5, 0.4128], ["N", 0.6667, 0.8333, 0.4128], ["N", 0.5, 0.0, 0.4128], ["N", 0.6667, 0.3333, 0.4128], ["N", 0.8333, 0.6667, 0.4128], ["N", 0.8333, 0.1667, 0.4128], ["Ga", 0.0, 0.5, 0.3716], ["Ga", 0.1667, 0.8333, 0.3716], ["Ga", 0.0, 0.0, 0.3716], ["Ga", 0.1667, 0.3333, 0.3716], ["Ga", 0.3333, 0.6667, 0.3716], ["Ga", 0.3333, 0.1667, 0.3716], ["Ga", 0.5, 0.5, 0.3716], ["Ga", 0.6667, 0.8333, 0.3716], ["Ga", 0.5, 0.0, 0.3716], ["Ga", 0.6667, 0.3333, 0.3716], ["Ga", 0.8333, 0.6667, 0.3716], ["Ga", 0.8333, 0.1667, 0.3716], ["N", 0.1667, 0.6667, 0.3582], ["N", 0.3333, 1.0, 0.3582], ["N", 0.1667, 0.1667, 0.3582], ["N", 0.3333, 0.5, 0.3582], ["N", 0.5, 0.8333, 0.3582], ["N", 0.5, 0.3333, 0.3582], ["N", 0.6667, 0.6667, 0.3582], ["N", 0.8333, 1.0, 0.3582], ["N", 0.6667, 0.1667, 0.3582], ["N", 0.8333, 0.5, 0.3582], ["N", 0.0, 0.8333, 0.3582], ["N", 1.0, 0.3333, 0.3582], ["H", 0.3333, 1.0, 0.3367], ["H", 0.1667, 0.1667, 0.3367], ["H", 0.3333, 0.5, 0.3367], ["H", 0.5, 0.8333, 0.3367], ["H", 0.6667, 0.6667, 0.3367], ["H", 0.6667, 0.1667, 0.3367], ["H", 0.8333, 0.5, 0.3367], ["H", 0.0, 0.8333, 0.3367], ["H", 1.0, 0.3333, 0.3367], ["Ga", 0.0038, 0.4985, 0.0018], ["Ga", 0.1675, 0.8269, 0.0012], ["Ga", 0.0074, 0.9964, 0.0011], ["Ga", 0.1733, 0.3364, 0.0016], ["Ga", 0.3438, 0.6687, 0.9977], ["Ga", 0.3308, 0.1644, 0.001], ["Ga", 0.5103, 0.4988, 0.9989], ["Ga", 0.6682, 0.8335, 0.9977], ["Ga", 0.496, 0.0007, 0.9973], ["Ga", 0.6665, 0.3297, 0.9991], ["Ga", 0.8417, 0.6664, 0.9993], ["Ga", 0.8376, 0.1649, 0.9992], ["N", 0.1743, 0.6613, 0.0136], ["N", 0.3323, 0.9987, 0.014], ["N", 0.1682, 0.1668, 0.0153], ["N", 0.3447, 0.5041, 0.0127], ["N", 0.5043, 0.8367, 0.0126], ["N", 0.5022, 0.3302, 0.0135], ["N", 0.674, 0.6693, 0.0123], ["N", 0.8364, 0.9983, 0.0125], ["N", 0.6695, 0.1651, 0.0115], ["N", 0.8339, 0.4946, 0.0135], ["N", 0.0021, 0.8294, 0.0147], ["N", 0.0007, 0.3314, 0.0137], ["Ga", 0.1687, 0.6662, 0.0546], ["Ga", 0.3336, 0.0, 0.0546], ["Ga", 0.167, 0.1665, 0.0554], ["Ga", 0.3357, 0.5018, 0.054], ["Ga", 0.5006, 0.834, 0.0537], ["Ga", 0.5001, 0.3332, 0.0545], ["Ga", 0.6679, 0.6678, 0.0538], ["Ga", 0.8331, 0.9992, 0.054], ["Ga", 0.6666, 0.1662, 0.0536], ["Ga", 0.8328, 0.4991, 0.0546], ["Ga", 0.9999, 0.8327, 0.0551], ["Ga", 0.9996, 0.3327, 0.0548], ["N", 0.0, 0.5, 0.0681], ["N", 0.1667, 0.8333, 0.0681], ["N", 0.0, 0.0, 0.0681], ["N", 0.1667, 0.3333, 0.0681], ["N", 0.3333, 0.6667, 0.0681], ["N", 0.3333, 0.1667, 0.0681], ["N", 0.5, 0.5, 0.0681], ["N", 0.6667, 0.8333, 0.0681], ["N", 0.5, 0.0, 0.0681], ["N", 0.6667, 0.3333, 0.0681], ["N", 0.8333, 0.6667, 0.0681], ["N", 0.8333, 0.1667, 0.0681], ["Ga", 0.0, 0.5, 0.1092], ["Ga", 0.1667, 0.8333, 0.1092], ["Ga", 0.0, 0.0, 0.1092], ["Ga", 0.1667, 0.3333, 0.1092], ["Ga", 0.3333, 0.6667, 0.1092], ["Ga", 0.3333, 0.1667, 0.1092], ["Ga", 0.5, 0.5, 0.1092], ["Ga", 0.6667, 0.8333, 0.1092], ["Ga", 0.5, 0.0, 0.1092], ["Ga", 0.6667, 0.3333, 0.1092], ["Ga", 0.8333, 0.6667, 0.1092], ["Ga", 0.8333, 0.1667, 0.1092], ["N", 0.1667, 0.6667, 0.1227], ["N", 0.3333, 1.0, 0.1227], ["N", 0.1667, 0.1667, 0.1227], ["N", 0.3333, 0.5, 0.1227], ["N", 0.5, 0.8333, 0.1227], ["N", 0.5, 0.3333, 0.1227], ["N", 0.6667, 0.6667, 0.1227], ["N", 0.8333, 1.0, 0.1227], ["N", 0.6667, 0.1667, 0.1227], ["N", 0.8333, 0.5, 0.1227], ["N", 0.0, 0.8333, 0.1227], ["N", 1.0, 0.3333, 0.1227], ["Ga", 0.1667, 0.6667, 0.1639], ["Ga", 0.3333, 1.0, 0.1639], ["Ga", 0.1667, 0.1667, 0.1639], ["Ga", 0.3333, 0.5, 0.1639], ["Ga", 0.5, 0.8333, 0.1639], ["Ga", 0.5, 0.3333, 0.1639], ["Ga", 0.6667, 0.6667, 0.1639], ["Ga", 0.8333, 1.0, 0.1639], ["Ga", 0.6667, 0.1667, 0.1639], ["Ga", 0.8333, 0.5, 0.1639], ["Ga", 0.0, 0.8333, 0.1639], ["Ga", 1.0, 0.3333, 0.1639], ["N", 0.0, 0.5, 0.1773], ["N", 0.1667, 0.8333, 0.1773], ["N", 0.0, 0.0, 0.1773], ["N", 0.1667, 0.3333, 0.1773], ["N", 0.3333, 0.6667, 0.1773], ["N", 0.3333, 0.1667, 0.1773], ["N", 0.5, 0.5, 0.1773], ["N", 0.6667, 0.8333, 0.1773], ["N", 0.5, 0.0, 0.1773], ["N", 0.6667, 0.3333, 0.1773], ["N", 0.8333, 0.6667, 0.1773], ["N", 0.8333, 0.1667, 0.1773], ["Ga", 0.0, 0.5, 0.2185], ["Ga", 0.1667, 0.8333, 0.2185], ["Ga", 0.0, 0.0, 0.2185], ["Ga", 0.1667, 0.3333, 0.2185], ["Ga", 0.3333, 0.6667, 0.2185], ["Ga", 0.3333, 0.1667, 0.2185], ["Ga", 0.5, 0.5, 0.2185], ["Ga", 0.6667, 0.8333, 0.2185], ["Ga", 0.5, 0.0, 0.2185], ["Ga", 0.6667, 0.3333, 0.2185], ["Ga", 0.8333, 0.6667, 0.2185], ["Ga", 0.8333, 0.1667, 0.2185], ["N", 0.1667, 0.6667, 0.232], ["N", 0.3333, 1.0, 0.232], ["N", 0.1667, 0.1667, 0.232], ["N", 0.3333, 0.5, 0.232], ["N", 0.5, 0.8333, 0.232], ["N", 0.5, 0.3333, 0.232], ["N", 0.6667, 0.6667, 0.232], ["N", 0.8333, 1.0, 0.232], ["N", 0.6667, 0.1667, 0.232], ["N", 0.8333, 0.5, 0.232], ["N", 0.0, 0.8333, 0.232], ["N", 1.0, 0.3333, 0.232], ["H", 0.3333, 1.0, 0.2534], ["H", 0.1667, 0.1667, 0.2534], ["H", 0.3333, 0.5, 0.2534], ["H", 0.5, 0.8333, 0.2534], ["H", 0.6667, 0.6667, 0.2534], ["H", 0.6667, 0.1667, 0.2534], ["H", 0.8333, 0.5, 0.2534], ["H", 0.0, 0.8333, 0.2534], ["H", 1.0, 0.3333, 0.2534], ["Al", 0.0173, 0.5881, 0.841], ["Al", 0.3194, 0.7001, 0.8368], ["O", 0.031, 0.1546, 0.863], ["Al", 0.0446, 0.3804, 0.7483], ["Al", 0.8704, 0.1033, 0.7337], ["Si", 0.6665, 0.3612, 0.6943], ["Si", 0.6014, 0.0656, 0.7008], ["N", 0.6759, 0.9815, 0.7209], ["N", 0.03, 0.6613, 0.9122], ["Si", 0.9874, 0.4953, 0.6938], ["O", 0.115, 0.6727, 0.6811], ["N", 0.4763, 0.5551, 0.7476], ["N", 0.837, 0.4933, 0.6779], ["N", 0.0352, 0.3601, 0.9083], ["Si", 0.8127, 0.1671, 0.7947], ["N", 0.5503, 0.5024, 0.9583], ["Al", 0.7761, 0.2759, 0.8457], ["Al", 0.0652, 0.9722, 0.9222], ["N", 0.1065, 0.1533, 0.9171], ["Al", 0.9279, 0.8228, 0.6517], ["O", 0.402, 0.6207, 0.8127], ["N", 0.1636, 0.9662, 0.7335], ["N", 0.6904, 0.2376, 0.7103], ["N", 0.5286, 0.4834, 0.8569], ["N", 0.143, 0.1996, 0.6764], ["N", 0.6704, 0.8482, 0.9556], ["Al", 0.0798, 0.0473, 0.7037], ["Al", 0.1851, 0.0024, 0.6432], ["N", 0.2237, 0.9646, 0.9114], ["N", 0.8957, 0.4555, 0.8651], ["Al", 0.4019, 0.69, 0.891], ["Al", 0.119, 0.8234, 0.702], ["N", 0.8206, 0.017, 0.8038], ["N", 0.0645, 0.2449, 0.7276], ["N", 0.9247, 0.278, 0.8209], ["O", 0.4015, 0.69, 0.9584], ["O", 0.4404, 0.9898, 0.7171], ["N", 0.1622, 0.8328, 0.6303], ["O", 0.9065, 0.9712, 0.7198], ["N", 0.484, 0.476, 0.6375], ["Al", 0.284, 0.9626, 0.8422], ["Al", 0.0025, 0.3582, 0.6408], ["N", 0.297, 0.1474, 0.8502], ["N", 0.3122, 0.6927, 0.6361], ["Al", 0.3544, 0.0947, 0.7421], ["N", 0.8587, 0.2291, 0.7608], ["N", 0.8723, 0.7969, 0.7726], ["Si", 0.0244, 0.656, 0.9487], ["Si", 0.4273, 0.6085, 0.7138], ["N", 0.0907, 0.9258, 0.677], ["N", 0.0333, 0.3861, 0.6784], ["Si", 0.4277, 0.4332, 0.8885], ["O", 0.8676, 0.1657, 0.9584], ["Al", 0.5195, 0.6376, 0.9425], ["Al", 0.1903, 0.8036, 0.8897], ["O", 0.485, 0.84, 0.7741], ["N", 0.1656, 0.3295, 0.9626], ["Si", 0.7223, 0.0165, 0.6484], ["Si", 0.5887, 0.2524, 0.7878], ["Si", 0.018, 0.8265, 0.7523], ["O", 0.6426, 0.3393, 0.9584], ["Al", 0.4851, 0.3094, 0.8411], ["O", 0.5259, 0.2851, 0.6763], ["O", 0.8289, 0.6778, 0.8682], ["N", 0.1349, 0.3135, 0.6288], ["Si", 0.9406, 0.7662, 0.8435], ["N", 0.6934, 0.3622, 0.628], ["N", 0.0201, 0.0144, 0.9611], ["N", 0.7796, 0.7465, 0.6783], ["O", 0.5132, 0.8629, 0.9069], ["N", 0.3314, 0.868, 0.8153], ["Si", 0.708, 0.5064, 0.9462], ["N", 0.2559, 0.358, 0.875], ["Al", 0.1802, 0.732, 0.7953], ["Al", 0.1232, 0.4039, 0.8078], ["Al", 0.5208, 0.3203, 0.6413], ["O", 0.9342, 0.8929, 0.8283], ["O", 0.8371, 0.0188, 0.6713], ["Al", 0.745, 0.8775, 0.6976], ["O", 0.732, 0.0916, 0.8609], ["N", 0.408, 0.9937, 0.8709], ["N", 0.71, 0.4125, 0.7697], ["Al", 0.5536, 0.9605, 0.8735], ["Al", 0.4883, 0.9833, 0.7938], ["N", 0.6565, 0.1588, 0.8067], ["Al", 0.5161, 0.8737, 0.9451], ["Al", 0.0008, 0.1273, 0.6469], ["N", 0.3328, 0.1813, 0.6316], ["N", 0.0553, 0.7177, 0.771], ["O", 0.8968, 0.6307, 0.8205], ["O", 0.3809, 0.2744, 0.7429], ["Si", 0.1061, 0.2696, 0.8946], ["O", 0.9569, 0.7319, 0.7215], ["O", 0.6832, 0.7249, 0.8136], ["N", 0.4668, 0.9944, 0.9582], ["O", 0.0168, 0.4999, 0.9604], ["Si", 0.1324, 0.3273, 0.6956], ["Al", 0.297, 0.9726, 0.9479], ["Al", 0.3552, 0.116, 0.8889], ["O", 0.6346, 0.3082, 0.8555], ["N", 0.836, 0.6589, 0.6305], ["Al", 0.4966, 0.883, 0.7379], ["Al", 0.3939, 0.6258, 0.7735], ["Al", 0.0406, 0.5134, 0.8925], ["O", 0.8959, 0.8552, 0.9134], ["N", 0.9688, 0.4702, 0.7285], ["Al", 0.2847, 0.3171, 0.6467], ["N", 0.294, 0.4491, 0.7062], ["Si", 0.1584, 0.6886, 0.6433], ["Al", 0.862, 0.6157, 0.7831], ["Al", 0.5574, 0.4398, 0.7469], ["N", 0.5278, 0.7111, 0.6856], ["O", 0.1915, 0.296, 0.8191], ["N", 0.8498, 0.1648, 0.6309], ["N", 0.5794, 0.9993, 0.6667], ["Al", 0.8505, 0.9933, 0.9491], ["Al", 0.0187, 0.3399, 0.9466], ["Si", 0.8342, 0.5096, 0.6402], ["N", 0.2305, 0.6591, 0.8768], ["N", 0.102, 0.801, 0.8534], ["N", 0.6395, 0.8422, 0.6333], ["O", 0.4952, 0.7681, 0.8565], ["Al", 0.5402, 0.6369, 0.8356], ["N", 0.7234, 0.5167, 0.9114], ["N", 0.2043, 0.4528, 0.7703], ["O", 0.3762, 0.7073, 0.7305], ["N", 0.0117, 0.9859, 0.6292], ["O", 0.5031, 0.3091, 0.8055], ["N", 0.0024, 0.5253, 0.6302], ["N", 0.8619, 0.6317, 0.9603], ["Al", 0.6147, 0.6578, 0.6559], ["N", 0.473, 0.105, 0.7691], ["Al", 0.4761, 0.8001, 0.6567], ["Al", 0.2833, 0.3742, 0.743], ["Al", 0.8713, 0.6908, 0.9059], ["Si", 0.16, 0.1825, 0.9518], ["Si", 0.8209, 0.8614, 0.801], ["Al", 0.4655, 0.3075, 0.9429], ["Al", 0.8052, 0.6297, 0.7008], ["Al", 0.7913, 0.3427, 0.742], ["N", 0.4345, 0.2941, 0.9049], ["Si", 0.2016, 0.2347, 0.8488], ["N", 0.4558, 0.5775, 0.9071], ["N", 0.144, 0.5815, 0.8177], ["N", 0.6646, 0.4788, 0.7164], ["N", 0.155, 0.805, 0.9622], ["Al", 0.7239, 0.4756, 0.8739], ["N", 0.3083, 0.1612, 0.9601], ["Al", 0.8833, 0.1068, 0.84]]}, "definitions": "The barrier for holes is the channel's valence edge less the insulator's, and that for electrons is the insulator's conduction edge less the channel's. By our own rule, the glass's valence edge passes over one filled level for every 20 anions, which in oxides usually puts it 0.2 to 0.7 eV under the highest, and with nitrogen can put it further. Its conduction edge passes over up to as many empty levels that are spread over fewer than ten atoms.", "run_times": ["r²SCAN and HSE06 on the channel's crystal (4 atoms): 11 s on 16 vCPUs (Intel Xeon).", "melt, quench and vibrations of the glass with PET-MAD, 6 runs (133 atoms): 2,437 to 2,670 s each on 4 vCPUs (AMD EPYC).", "r²SCAN relaxation of the glass in the DFT code, 6 runs (133 atoms): 77 to 305 s each on 16 vCPUs (AMD EPYC, Intel Xeon).", "levels of the glass in the DFT code, once with HSE06 and twice with dielectric-dependent PBE0, 6 runs (133 atoms): 147 to 272 s each on 16 vCPUs (AMD EPYC, Intel Xeon).", "melt and quench of the insulator on the channel with PET-MAD, 10 runs (317 atoms): 790 to 1,867 s each on 16 vCPUs (AMD EPYC, Intel Xeon).", "r²SCAN relaxation of the stack in the DFT code, 10 runs (407 atoms): 288 to 998 s each on 16 vCPUs (AMD EPYC, Intel Xeon)."]}